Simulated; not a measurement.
{"formula": "Ca2NiSn2", "space_group": "C2/m", "property": "surface energy and work function", "of": {"face": "(2 0 -1)", "termination": "Ca, with Ca at 0.38 Å and Sn at 0.54 Å beneath it as cut"}, "method": {"name": "r²SCAN on a slab", "program": "dft", "known_error": "In our r²SCAN tests, work functions were 0.2 eV too low on average and up to 0.7 (37 faces of 16 crystals), and five elements' mean surface energies within 21% of measurement; compounds' are untested."}, "notes": ["The slab has no spin, so any moment that Ni would take up at the face is left out.", "The surface stress is rough: in our test on one face of a metal, it went from 0.8 to 1.9 N/m with the mesh and the thickness.", "The cut breaks 15.8 Ca–Ca (3.66 to 4.02 Å), 13.6 Ca–Sn (3.27 to 3.44 Å), 4.5 Ca–Ni (3.22 Å) and 2.3 Sn–Sn (3.24 Å) bonds per nm², for the two new faces together.", "The slab is bare and stoichiometric. A learned potential (PET-OMat) chose its cut and starting positions, from which r²SCAN relaxed it. A reconstruction may have been missed, and no other thickness was tried.", "The values leave out spin–orbit coupling."], "structure": {"cell": {"a": 11.141, "b": 4.547, "c": 10.994, "beta": 117.96}, "sites": [["Ca", "4i", 0.0014, 0, 0.3343], ["Ca", "4i", 0.186, 0, 0.1093], ["Ni", "4i", 0.2788, 0, 0.6482], ["Sn", "4i", 0.3364, 0, 0.4381], ["Sn", "4i", 0.4878, 0, 0.1279]], "relaxed_in": "r²SCAN", "starting_structure": "a calculated one from the Materials Cloud three-dimensional crystals database, as copied in the data set Massive Atomic Diversity", "slab": {"atoms": 30, "thickness_A": 16.7, "surface_cell": {"a": 4.55, "b": 9.98, "gamma": 76.8}}}, "values": {"surface_energy_J_per_m2": 0.59, "work_function_eV": 2.75, "tensile_surface_stress_averaged_over_directions_N_per_m": 0.5, "outer_atoms_move_out_from_slab_middle_A": {"Ca": -0.16}}, "ground_state": {"method": "r²SCAN", "program": "dft", "energy_above_hull_meV_per_atom": 0, "magnetic_order": "none"}, "run_times": {"this_property": ["The learned potential PET-OMat, first guess at the structure, which DFT may not use (10 atoms): 14 s on 4 vCPUs (AMD EPYC).", "The learned potential PET-OMat, screening and relaxations of candidate slabs, 3 runs (at most 112 atoms): from 22 s (1 face) to 2.9 min (14 faces) on 16 vCPUs, summing to 3.7 min.", "r²SCAN relaxation in a fixed cell, 3 runs (cell with vacuum): from 30 s (20 atoms, 64 k-points, 5 steps) to 97 s (50 atoms, 16 k-points, 6 steps) on 16 vCPUs (AMD EPYC), summing to 3.1 min.", "r²SCAN single point, 6 runs: from 38 s (10 atoms, 864 k-points) to 2.8 min (10 atoms, 725 k-points) on 16 vCPUs, summing to 7.8 min.", "Together these used 3.9 vCPU-hours.", "These runs were for 3 cuts of its faces together."]}}